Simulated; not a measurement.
{"title": "Diffusion of Al through Ir, by vacancies", "series": ["Al in elemental metals, on the host's site", "Guests in Ir, on the host's site"], "method": "Plane-wave PAW DFT in our DFT code, in a neutral periodic cell of the ideal crystal, of fixed size, at 0 K, with no zero-point energy or spin–orbit coupling. The learned potential PET-OMat-S 1.0 proposed starting structures, and gives none of the values. r²SCAN relaxed them with quicker settings: a 2×2×2 k-mesh, a smearing of 0.2 eV, coarser grids, larger cores for a host's late metals, and plane waves that fade out around 390 eV. r²SCAN's energies are single points at those structures, on a 6×6×6 mesh (interpolated from a coarser one) with that cutoff at 570 eV and a search for lower electronic and magnetic states, and are extrapolated from a smearing of 0.1 eV to none. PBEsol, RPBE and optB86b-vdW gave single points on the coarse mesh, with spin only where r²SCAN has moments and with those structures stretched to each one's own lattice, and take r²SCAN's correction for the mesh.", "search": "The potential found 3 forms and tried 24 paths between them. r²SCAN then made 4 relaxations, screened the saddles that could matter by single points, and made 3 climbing-image elastic bands, from bent starts. No saddle's vibrations were calculated. The search allows one vacancy, within 4.9 Å of the guest, and at most one host atom on a wrong site, so it leaves out clusters of vacancies. This is diffusion through the perfect lattice, while in a real film grain boundaries are often much faster.", "definitions": "The migration barrier is the highest saddle of the lowest path found on which the guest can travel without end, over the defect's lowest form. The pair has to travel as a whole, so the vacancy must also get round the guest, or leave it and come back. A binding energy is positive where the two attract. The activation energies are the highest saddle over the lone guest on its site, with and without the cost of making the vacancy, and hold at low temperature while few guests are paired. But where a vacancy costs less than the binding energy, most guests on these sites are paired in equilibrium, so the one with equilibrium vacancies counts from the pair, and equals the migration barrier. Clusters aren't allowed for. A guest that prefers another sort of site has to pay that difference too. A removed host atom joins the host. A relaxation volume is by how much the defect would swell a free crystal, and directions are on the conventional cell's three axes.", "known_errors": "Against measurements, the main method's activation energies were 7% off on average (0.23 eV, and at worst 32% too low, for Pt in Pt) for self-diffusion in 9 metals, and 6% off on average (0.22 eV, and at worst 17% too high, for Al in Zr) for 14 solutes in Ni, W, Ti and Zr. Differences between guests in one host were off by 0.28 eV, which is 74% of their mean size, and 10 of the 11 over 0.3 eV had the right sign. That misses our mark for the differences. The barrier wasn't checked apart from the other terms. In tests, a final mesh 1.6 times as dense moved 9 barriers by 0.01 eV on average (0.4% of their size, and 0.03 eV at most), and 21 vacancies' formation energies by 0.03 eV on average (1.4% of their size, and 0.13 eV at most). Cells of twice the size moved 14 barriers by 0.09 eV on average (3.0% of their size, and 0.39 eV at most), and 12 vacancies' formation energies by 0.07 eV on average (2.3% of their size, and 0.29 eV at most). VASP in our DFT code's place moved 7 barriers by 0.01 eV on average (0.3% of their size, and 0.02 eV at most), and 4 vacancies' formation energies by 0.01 eV on average (0.3% of their size, and 0.02 eV at most). The search can miss a lower path or form. Of 53 routes that a test searched again, twice as hard and with other potentials, 4 ended with a saddle or a resting form over 0.1 eV lower, and 2 with one that much higher, by up to 23% of the barrier. Binding energies are less sure in proportion. The denser mesh moved 7 of them by 0.03 eV on average (9% of their size, and 0.06 eV at most), and the larger cells moved 10 by 0.04 eV (10%, and 0.14 eV at most).", "host": {"name": "Ir", "structure": "face-centred cubic", "space_group": "Fm-3m (225)", "r²SCAN lattice constants, Å": [3.845, 3.845, 3.845], "r²SCAN bulk modulus, GPa": 377, "supercell": "108 sites, at least 11.53 Å from their images"}, "values": {"migration barrier, eV": {"r²SCAN": 2.38, "PBEsol": 2.53, "RPBE": 2.22, "optB86b-vdW": 2.31}, "vacancy's formation energy, eV": {"r²SCAN": 1.66, "PBEsol": 1.84, "RPBE": 1.48, "optB86b-vdW": 1.75}, "activation energy with equilibrium vacancies, eV": {"r²SCAN": 4.1, "PBEsol": 4.44, "RPBE": 3.76, "optB86b-vdW": 4.11}, "binding energy of the lowest pair, eV": {"r²SCAN": -0.06, "PBEsol": -0.07, "RPBE": -0.06, "optB86b-vdW": -0.04}, "activation energy at a fixed concentration of vacancies, eV": {"r²SCAN": 2.44, "PBEsol": 2.6, "RPBE": 2.27, "optB86b-vdW": 2.36}, "r²SCAN binding energy of a pair 4.71 Å apart, eV": -0.07, "the path's highest hop that moves the guest": {"in which": "the guest moves 2.51 Å", "its top over the lowest pair, eV": {"r²SCAN": 0.69, "PBEsol": 0.74, "RPBE": 0.66, "optB86b-vdW": 0.66}}, "directions": "That barrier is for travel in all three dimensions.", "agreement": "r²SCAN, PBEsol, RPBE and optB86b-vdW put the migration barrier from 2.22 to 2.53 eV, a spread of 13% of r²SCAN's value."}, "rates": {"about": "Each is log₁₀ of a rate in s⁻¹, as ν exp(−E/kT) with that functional's energy. ν is 2.9 THz, the frequency in a sine-shaped well of the limiting hop's r²SCAN height, length and mass. That leaves out the entropy and the number of equivalent hops, which can add two or more decades, and an error of 0.1 eV is 0.75 decades at 400 °C.", "one pair's passages over the highest saddle": {"100 °C": {"r²SCAN": -19.7, "PBEsol": -21.7, "RPBE": -17.5, "optB86b-vdW": -18.8}, "400 °C": {"r²SCAN": -5.4, "PBEsol": -6.5, "RPBE": -4.1, "optB86b-vdW": -4.9}, "800 °C": {"r²SCAN": 1.3, "PBEsol": 0.6, "RPBE": 2.1, "optB86b-vdW": 1.6}}, "one guest atom's, with equilibrium vacancies": {"100 °C": {"r²SCAN": -42.8, "PBEsol": -47.5, "RPBE": -38.3, "optB86b-vdW": -43.0}, "400 °C": {"r²SCAN": -18.2, "PBEsol": -20.8, "RPBE": -15.6, "optB86b-vdW": -18.3}, "800 °C": {"r²SCAN": -6.8, "PBEsol": -8.4, "RPBE": -5.2, "optB86b-vdW": -6.8}}}, "the lowest form, in r²SCAN": {"form": "The guest is on a site of Ir, 0.11 Å from its centre. Empty site: Ir (2.6 Å from the guest).", "guest's nearest atoms' distances, Å": {"Ir": [2.66, 2.66, 2.66, 2.66, 2.7, 2.7, 2.76, 2.76, 2.76, 2.76, 2.81]}, "guest's Bader charge, e": 2.27, "guest's Bader volume, Å³": 4.6, "guest's moment, μB": 0.0, "relaxation volume, Å³": -5.5, "atoms around the guest (x y z from it, Å)": "Ir -1.84 0.06 1.92; Ir 0.06 -1.84 1.92; Ir 0.06 -1.84 -1.92; Ir -1.84 0.06 -1.92; Ir 1.97 -1.85 0.00; Ir -1.85 1.97 0.00; Ir 0.08 1.99 1.91; Ir 1.99 0.08 1.91; Ir 0.08 1.99 -1.91; Ir 1.99 0.08 -1.91; Ir 1.99 1.99 0.00"}, "the highest saddle, in r²SCAN": {"on a hop in which": "an atom of Ir moves 2.68 Å", "that atom's nearest atoms' distances, Å": {"Al": [2.42], "Ir": [2.46, 2.51, 2.58, 2.81, 2.81, 3.07, 3.07]}, "guest's nearest atoms' distances, Å": {"Ir": [2.42, 2.55, 2.55, 2.62, 2.65, 2.65, 2.73, 2.73, 2.76, 2.76, 2.88]}, "guest's Bader charge, e": 2.3, "guest's Bader volume, Å³": 4.1, "guest's moment, μB": 0.0, "relaxation volume, Å³": -3.1, "atoms around the guest (x y z from it, Å)": "Ir -0.95 -2.01 -0.95; Ir -0.08 1.74 1.86; Ir 1.87 1.74 -0.08; Ir 1.85 -0.20 1.85; Ir -2.01 1.72 -0.07; Ir -0.07 1.72 -2.01; Ir -2.02 -0.22 1.83; Ir 1.83 -0.22 -2.02; Ir -0.13 -2.13 1.74; Ir 1.74 -2.13 -0.13; Ir -2.03 -0.09 -2.03"}, "path": {"about": "Energies here are r²SCAN's with the quicker settings, over form A, which is the lowest with the final ones. These hops can be repeated without end, and each round advances the guest by 1.36 Å along [0 1 1] on average.", "forms": {"A": {"energy, eV": 0.0, "form": "The guest is on a site of Ir, 0.11 Å from its centre. Empty site: Ir (2.6 Å from the guest)."}}, "hops": [{"from": "A", "to": "A", "in which": "an atom of Ir moves 2.68 Å", "top, eV": 2.48}, {"from": "A", "to": "A", "in which": "the guest moves 2.51 Å", "top, eV": 0.73}]}, "run_times": ["r²SCAN relaxation of the perfect supercell, in our DFT code (108 atoms): 62 s on 16 vCPUs (AMD EPYC).", "r²SCAN single points at the full cutoff, on the fine mesh with a search for lower electronic states, and on the coarse mesh, in our DFT code, 7 runs (107 to 108 atoms): 1,034 to 1,598 s each on 16 vCPUs (AMD EPYC).", "single points in PBEsol, RPBE, optB86b-vdW, in our DFT code, 4 runs (107 to 108 atoms): 226 to 1,666 s each on 8 vCPUs (AMD EPYC).", "relaxations of a reference crystal or molecule in each functional, in our DFT code, 4 runs (1 to 4 atoms): 8 to 19 s each on 8 vCPUs (AMD EPYC).", "a search for forms and paths with the learned potential PET-OMat-S 1.0, which only proposes structures (107 atoms): 277 s on 8 vCPUs (AMD EPYC).", "a stretch of the search for the lowest path, which is many r²SCAN relaxations and elastic bands, in our DFT code (107 atoms): 1,040 s on 16 vCPUs (AMD EPYC).", "a search for single sites' forms with the learned potential PET-OMat-S 1.0, which only proposes structures, 2 runs (107 to 108 atoms): 57 to 73 s each on 4 vCPUs (AMD EPYC, Intel Xeon).", "r²SCAN relaxations of one site, in our DFT code, 2 runs (107 to 108 atoms): 82 to 91 s each on 8 vCPUs (AMD EPYC)."]}